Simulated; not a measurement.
{"material": "amorphous Ta₂Zr₂O₉ on 4H-SiC", "family": "amorphous insulators on GaN and silicon carbide", "design": {"channel": "4H-SiC", "host": "Zr", "guest": "Ta", "share": 0.5, "nitrogen": 0}, "what": "band alignment of amorphous Ta₂Zr₂O₉ on 4H-SiC(0001)", "method": "The line-up is the mean of 10 stacks in r²SCAN, and the insulator's edges are the median of 6 vibrating cells in dielectric-dependent PBE0. All were quenched with the learned potential PET-MAD. The channel's edges are HSE06's, with spin–orbit coupling. The code is our DFT code, but for the channel's lattice and spin–orbit shift and the permittivity, which are VASP's. The interfaces are abrupt, with no interlayer. A stack has a gap if r²SCAN gives it over 0.3 eV at its one k-point. The others are averaged in, and the barriers are unsound if they are the majority. The optical permittivity is from r²SCAN in VASP.", "check_against_measurements": {"summary": "Barriers for holes were compared with 18 photoemission values from three groups, mostly of simple oxides on GaN. A change of insulator within one group's values was 0.63 eV off, against 1.03 eV for predicting no change, but among the metal oxides alone it was hardly better than predicting no change. Barriers for electrons failed the same check (1.6 eV off, no better than no change), and oxynitrides, the interface's own dipole and the other properties are unchecked.", "properties": {"barrier for holes": {"bar": "missed, with an error in a change of 0.63 eV, where 0.5 was allowed and predicting no change gives 1.03", "least_change_taken_as_resolved": "0.65 eV"}}, "failed": {"barrier for electrons": "an error in a change of 1.63 eV, against a bar of 0.50 and 1.60 for predicting no change"}}, "known_limit": "Against 12 measured cases on GaN and SiC, ten of this method's conduction edges were within about 0.8 eV, as often high as low. MgO's was about 3 eV too low, and that of an oxide of Al and Ti 1.5 eV too high. So a change in the barrier for electrons between insulators was no better than predicting none.", "caveats": ["By our own rule, a cell is partly crystallised if its cations' strongest Bragg peak is over half a perfect crystal's. Glassy ones have 0.15 to 0.4 of it, and some lie between.", "The hybrid's gaps of these glasses can miss those of real films by about 2 eV either way. Silica's is 9.9 eV against a measured 8.9 (Afanas'ev and Stesmans, 2000), and MgO's barriers on GaN are 2.3 eV for holes and 0.1 for electrons, against a measured 1.2 and 2.8 (Supardan and colleagues, 2019)."], "percent_of_stacks_with_a_gap": 100.0, "channel_gap_ev": 3.137, "values": {"electron_barrier_ev": 0.323, "hole_barrier_ev": 2.094, "insulator_gap_ev": 5.555, "density_g_cm3": 6.254, "optical_permittivity": 4.12}, "standard_errors_of_sampling": {"electron_barrier_ev": 0.116, "hole_barrier_ev": 0.129, "insulator_gap_ev": 0.079, "density_g_cm3": 0.069, "optical_permittivity": 0.072}, "partly_crystallised_but_counted_with_the_rest": {"stacks": "0 of 10", "cells_of_the_glass": "0 of 6"}, "definitions": "The barrier for holes is the channel's valence edge less the insulator's, and that for electrons is the insulator's conduction edge less the channel's. By our own rule, the glass's valence edge passes over one filled level for every 20 anions, which in oxides usually puts it 0.2 to 0.7 eV under the highest, and with nitrogen can put it further. Its conduction edge passes over up to as many empty levels that are spread over fewer than ten atoms.", "run_times": ["r²SCAN and HSE06 on the channel's crystal in our DFT code (8 atoms): 8 s on 16 vCPUs (Intel Xeon).", "melt, quench and vibrations of the glass with PET-MAD, 6 runs (104 atoms): 978 to 2,252 s each on 4 vCPUs (AMD EPYC, Intel Xeon).", "r²SCAN relaxation of the glass in our DFT code, 6 runs (104 atoms): 138 to 628 s each on 16 vCPUs (AMD EPYC, Intel Xeon).", "levels of the glass in our DFT code, once with HSE06 and twice with dielectric-dependent PBE0, 6 runs (104 atoms): 210 to 450 s each on 16 vCPUs (AMD EPYC).", "melt and quench of the insulator on the channel with PET-MAD, 10 runs (271 atoms): 586 to 1,545 s each on 16 vCPUs (AMD EPYC, Intel Xeon).", "r²SCAN relaxation of the stack in our DFT code, 10 runs (367 atoms): 159 to 639 s each on 16 vCPUs (AMD EPYC, Intel Xeon)."]}